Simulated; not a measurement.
{"formula": "Zr2NbIn", "space_group": "P4/mmm", "property": "Bader charges", "method": {"name": "r²SCAN, with Bader's analysis of the density", "program": "our DFT code", "known_error": "In our tests on over 100 crystals, our DFT code's and VASP's mean charges of an element differed by 0.01 e in the median, and by about 0.3 e at most, in perchlorates, where our DFT code's match a calculation with all the electrons."}, "notes": ["A Bader charge is not an oxidation state: in a salt it's usually smaller, and in an alloy it also counts how the atoms share the space.", "Our own script averages the atoms' charges, and gives any maximum of the density on a bond between two like atoms of a non-metal or metalloid to those atoms.", "Electrons between the atoms, as in an electride, count as an atom's unless the density has a maximum there."], "values": {"mean_charges_e": {"Zr": 0.86, "Nb": -0.7, "In": -1.02}, "mean_basin_volumes_Å3": {"Zr": 17.8, "Nb": 23.2, "In": 26.5}}, "structure": {"cell": {"a": 3.558, "c": 6.74}, "sites": [["Zr", "2g", 0, 0, 0.2329], ["Nb", "1c", 0.5, 0.5, 0], ["In", "1d", 0.5, 0.5, 0.5]], "relaxed_in": "r²SCAN", "starting_structure": "a calculated one from the Alexandria database"}, "ground_state": {"method": "r²SCAN", "program": "our DFT code", "energy_above_hull_meV_per_atom": 42, "magnetic_order": "none"}, "run_times": {"this_property": ["Our DFT code, r²SCAN single point with Bader charges (4 atoms, 2,366 k-points): 22 s on 4 vCPUs (AMD EPYC)."]}}